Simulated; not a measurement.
{"formula": "CuIn0.25Ga0.75Se2", "space_group": "I-42d", "property": "random alloy", "of": {"alloy": "CuIn1-xGaxSe2", "x": 0.75}, "method": {"name": "r²SCAN on a special quasirandom cell of 96 atoms, at 0 K and without the entropy of mixing; the gap is HSE06's without spin–orbit coupling, self-consistent on one k-point, plus what a dense mesh adds in the end members, and with degenerate band edges averaged", "program": "The DFT code, and icet 4.0 for the arrangement", "known_error": "In our tests on 14 alloys of tetrahedral semiconductors, the gap (with spin–orbit coupling, where that was calculated) was on average 0.2 eV narrower than the measured one (mostly at low temperature); outside the nitrides the bowing was on average 0.1 eV off, and usually too small; and six alloys' interaction parameters lay on average 0.03 eV from those fitted to phase diagrams, usually above."}, "notes": ["The gap with spin–orbit coupling is HSE06's, less the 0.03 eV that the coupling takes from the end members' gaps in r²SCAN, in proportion.", "The distances are means over each shared site's 4 nearest atoms.", "Our list of phases has no other structure of this formula, so none was compared."], "structure": {"cell": {"a": 5.654, "c": 11.253}, "sites": [["Cu", "4a", 0, 0, 0], [{"In": 0.25, "Ga": 0.75}, "4b", 0, 0, 0.5], ["Se", "8d", 0.2397, 0.25, 0.125]], "relaxed_in": "r²SCAN", "starting_structure": "one between the relaxed CuInSe2 and CuGaSe2, both begun in the structure of CuInSe2, which is a measured one from the Crystallography Open Database"}, "values": {"band_gap_eV": 1.18, "band_gap_with_spin_orbit_eV": 1.15, "gap_type": "direct", "valence_top_at": "Γ", "conduction_bottom_at": "Γ", "bowing_at_this_x_eV": 0.13, "end_members_gaps_in_this_structure_eV": {"CuInSe2": 0.75, "CuGaSe2": 1.35}, "mixing_energy_meV_per_atom": 4.1, "interaction_parameter_eV_per_shared_site": 0.088, "formation_energy_eV_per_atom": -0.567, "density_g_per_cm3": 5.58, "volume_Å3_per_atom": 22.48, "volume_above_vegards_law_percent": 0.0, "mean_nearest_neighbour_distances_Å": {"In–Se": 2.6, "Ga–Se": 2.44}}, "measured": ["Measured on undoped CuGa0.75In0.25Se2 (alloy, chalcopyrite, I-42d): band gap 1.46 eV."], "ground_state": {"method": "r²SCAN", "program": "dft", "energy_above_hull_meV_per_atom": 4}, "notes_on_the_results": {"notes": ["The structure is the supercell's average, in CuInSe2's symmetry, and the atoms lie up to 0.17 Å from its sites. A learned potential took the relaxation's first steps, and DFT finished it.", "The formation energy is relative to fcc Cu, α-Ga, tetragonal In and trigonal Se."]}, "run_times": {"this_property": ["r²SCAN single point, 10 runs (8 atoms): from 11 s (96 k-points) to 2.1 min (200 k-points, spin-polarised, light settings) on 4 vCPUs (Intel Xeon), summing to 4.9 min.", "r²SCAN relaxation, 2 runs (8 atoms, 4 steps): 45 s (200 k-points) and 45 s (5×5×5 k-mesh) on 4 vCPUs (Intel Xeon).", "r²SCAN relaxation (96 atoms, 2×2×2 k-mesh, 4 steps): 14 min on 16 vCPUs (AMD EPYC).", "r²SCAN single point with band energies, 6 runs (8 atoms): from 7 s (12 k-points, bands at 1 k-point) to 34 s (245 k-points, bands at 105 k-points) on 4 vCPUs, summing to 1.8 min.", "r²SCAN single point with band energies, 2 runs: 39 s (8 atoms, 245 k-points, bands at 336 k-points) and 70 s (96 atoms, 1 k-point, bands at 1 k-point) on 16 vCPUs.", "The learned potential PET-MAD, relaxations of the shaken end members, with the choice of their supercell (96 atoms): 31 s on 4 vCPUs (Intel Xeon).", "HSE06 single point with band energies, 4 runs (8 atoms, bands at 1 k-point): from 34 s (12 k-points) to 93 s (5×5×5 k-mesh) on 16 vCPUs, summing to 3.9 min.", "icet and the learned potential PET-MAD, search for a special quasirandom structure, and its relaxation to start DFT from (96 atoms): 32 s on 4 vCPUs (Intel Xeon).", "r²SCAN+SOC single point with band energies, 2 runs (8 atoms, 12 k-points, bands at 1 k-point): 42 to 52 s each on 4 vCPUs (Intel Xeon).", "HSE06 single point with unfolded bands (96 atoms, 1 k-point, bands at 1 k-point): 15 min on 32 vCPUs (AMD EPYC).", "Together these used 14 vCPU-hours.", "Its runs, timed or not, include those on its pure end members."]}}